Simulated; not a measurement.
{"material": "amorphous Ti₀.₉Nb₀.₁O₁.₂₅N₀.₅₃ on GaN", "family": "amorphous insulators on GaN and silicon carbide", "design": {"channel": "GaN", "host": "Ti", "guest": "Nb", "share": 0.1, "nitrogen": 0.3}, "what": "one periodic stack of amorphous Ti₀.₉Nb₀.₁O₁.₂₅N₀.₅₃ and GaN(0001), with two interfaces", "formula": "Ga120Nb4Ti36H18N144O55", "method": "Quenched from the melt with the learned potential PET-MAD, and partly relaxed in r²SCAN with the channel's inner planes held. The barriers use this stack's line-up, HSE06 edges for the channel, and dielectric-dependent PBE0 edges for the vibrating glass. The channel is two mirrored halves, whose backs are capped with hydrogen and face each other across a gap.", "check_against_measurements": {"summary": "Barriers for holes were compared with 18 photoemission values from three groups, mostly of simple oxides on GaN. A change of insulator within one group's values was 0.63 eV off, against 1.03 eV for predicting no change, but among the metal oxides alone it was hardly better than predicting no change. Barriers for electrons failed the same check (1.6 eV off, no better than no change), and oxynitrides, the interface's own dipole and the other properties are unchecked.", "properties": {"barrier for holes": {"bar": "missed, with an error in a change of 0.63 eV, where 0.5 was allowed and predicting no change gives 1.03", "least_change_taken_as_resolved": "0.65 eV"}}, "failed": {"barrier for electrons": "an error in a change of 1.63 eV, against a bar of 0.50 and 1.60 for predicting no change"}}, "known_limit": "Against 12 measured cases on GaN and SiC, ten of this method's conduction edges were within about 0.8 eV, as often high as low. MgO's was about 3 eV too low, and that of an oxide of Al and Ti 1.5 eV too high. So a change in the barrier for electrons between insulators was no better than predicting none.", "caveats": ["By our own rule, a cell is partly crystallised if its cations' strongest Bragg peak is over half a perfect crystal's. Glassy ones have 0.15 to 0.4 of it, and some lie between.", "The hybrid's gaps of these glasses can miss those of real films by about 2 eV either way. Silica's is 9.9 eV against a measured 8.9 (Afanas'ev and Stesmans, 2000), and MgO's barriers on GaN are 2.3 eV for holes and 0.1 for electrons, against a measured 1.2 and 2.8 (Supardan and colleagues, 2019)."], "against_photoemission": "This very pair wasn't compared. In the check's TiO₂ on GaN, the insulator's conduction edge over the channel's valence edge is 0.53 eV above one group's measured value, and the barrier for holes is 0.34 eV above one group's measured value. Nitrogen moves the valence edge, and this design may miss by another amount.", "quench_ps": 14.4, "partly_crystallised": false, "strongest_bragg_peak_of_the_cations": 0.277, "barriers_ev": {"electrons": 0.129, "holes": -0.068}, "r2scan_gap_at_one_k_point_ev": 1.88, "largest_force_left_ev_angstrom": 0.074, "structure_from_learned_potential": {"lattice_angstrom": [[9.567, 5.524, 0.0], [-9.567, 5.524, 0.0], [0.0, 0.0, 45.611]], "sites_fractional": [["Ga", 0.998, 0.5023, 0.6154], ["Ga", 0.1684, 0.8345, 0.6165], ["Ga", 0.9977, 0.9988, 0.6129], ["Ga", 0.1657, 0.3327, 0.6174], ["Ga", 0.3303, 0.6664, 0.6124], ["Ga", 0.3329, 0.1667, 0.612], ["Ga", 0.4957, 0.4969, 0.6132], ["Ga", 0.6639, 0.837, 0.6151], ["Ga", 0.4974, 0.0027, 0.6138], ["Ga", 0.6684, 0.3357, 0.6116], ["Ga", 0.8312, 0.6654, 0.6164], ["Ga", 0.8313, 0.1671, 0.6167], ["N", 0.1645, 0.6684, 0.6005], ["N", 0.3304, 0.998, 0.6], ["N", 0.1644, 0.1676, 0.6014], ["N", 0.3288, 0.497, 0.6005], ["N", 0.4989, 0.8349, 0.6009], ["N", 0.4998, 0.3337, 0.599], ["N", 0.6636, 0.6684, 0.602], ["N", 0.8305, 0.0015, 0.6008], ["N", 0.667, 0.1672, 0.6007], ["N", 0.8338, 0.5037, 0.5999], ["N", 0.0004, 0.8314, 0.6016], ["N", 0.9995, 0.3335, 0.6028], ["Ga", 0.1659, 0.6672, 0.558], ["Ga", 0.3325, 0.9987, 0.5576], ["Ga", 0.1662, 0.1675, 0.5581], ["Ga", 0.3322, 0.4988, 0.5579], ["Ga", 0.5004, 0.8337, 0.5579], ["Ga", 0.5002, 0.3336, 0.557], ["Ga", 0.6668, 0.6672, 0.5585], ["Ga", 0.8326, 0.0006, 0.5581], ["Ga", 0.6673, 0.1666, 0.5579], ["Ga", 0.8342, 0.5014, 0.5577], ["Ga", 0.0004, 0.8324, 0.5585], ["Ga", 0.0002, 0.3334, 0.5591], ["N", 0.0, 0.5, 0.5442], ["N", 0.1667, 0.8333, 0.5442], ["N", 0.0, 0.0, 0.5442], ["N", 0.1667, 0.3333, 0.5442], ["N", 0.3333, 0.6667, 0.5442], ["N", 0.3333, 0.1667, 0.5442], ["N", 0.5, 0.5, 0.5442], ["N", 0.6667, 0.8333, 0.5442], ["N", 0.5, 0.0, 0.5442], ["N", 0.6667, 0.3333, 0.5442], ["N", 0.8333, 0.6667, 0.5442], ["N", 0.8333, 0.1667, 0.5442], ["Ga", 0.0, 0.5, 0.5013], ["Ga", 0.1667, 0.8333, 0.5013], ["Ga", 0.0, 0.0, 0.5013], ["Ga", 0.1667, 0.3333, 0.5013], ["Ga", 0.3333, 0.6667, 0.5013], ["Ga", 0.3333, 0.1667, 0.5013], ["Ga", 0.5, 0.5, 0.5013], ["Ga", 0.6667, 0.8333, 0.5013], ["Ga", 0.5, 0.0, 0.5013], ["Ga", 0.6667, 0.3333, 0.5013], ["Ga", 0.8333, 0.6667, 0.5013], ["Ga", 0.8333, 0.1667, 0.5013], ["N", 0.1667, 0.6667, 0.4872], ["N", 0.3333, 1.0, 0.4872], ["N", 0.1667, 0.1667, 0.4872], ["N", 0.3333, 0.5, 0.4872], ["N", 0.5, 0.8333, 0.4872], ["N", 0.5, 0.3333, 0.4872], ["N", 0.6667, 0.6667, 0.4872], ["N", 0.8333, 1.0, 0.4872], ["N", 0.6667, 0.1667, 0.4872], ["N", 0.8333, 0.5, 0.4872], ["N", 0.0, 0.8333, 0.4872], ["N", 1.0, 0.3333, 0.4872], ["Ga", 0.1667, 0.6667, 0.4443], ["Ga", 0.3333, 1.0, 0.4443], ["Ga", 0.1667, 0.1667, 0.4443], ["Ga", 0.3333, 0.5, 0.4443], ["Ga", 0.5, 0.8333, 0.4443], ["Ga", 0.5, 0.3333, 0.4443], ["Ga", 0.6667, 0.6667, 0.4443], ["Ga", 0.8333, 1.0, 0.4443], ["Ga", 0.6667, 0.1667, 0.4443], ["Ga", 0.8333, 0.5, 0.4443], ["Ga", 0.0, 0.8333, 0.4443], ["Ga", 1.0, 0.3333, 0.4443], ["N", 0.0, 0.5, 0.4303], ["N", 0.1667, 0.8333, 0.4303], ["N", 0.0, 0.0, 0.4303], ["N", 0.1667, 0.3333, 0.4303], ["N", 0.3333, 0.6667, 0.4303], ["N", 0.3333, 0.1667, 0.4303], ["N", 0.5, 0.5, 0.4303], ["N", 0.6667, 0.8333, 0.4303], ["N", 0.5, 0.0, 0.4303], ["N", 0.6667, 0.3333, 0.4303], ["N", 0.8333, 0.6667, 0.4303], ["N", 0.8333, 0.1667, 0.4303], ["Ga", 0.0, 0.5, 0.3874], ["Ga", 0.1667, 0.8333, 0.3874], ["Ga", 0.0, 0.0, 0.3874], ["Ga", 0.1667, 0.3333, 0.3874], ["Ga", 0.3333, 0.6667, 0.3874], ["Ga", 0.3333, 0.1667, 0.3874], ["Ga", 0.5, 0.5, 0.3874], ["Ga", 0.6667, 0.8333, 0.3874], ["Ga", 0.5, 0.0, 0.3874], ["Ga", 0.6667, 0.3333, 0.3874], ["Ga", 0.8333, 0.6667, 0.3874], ["Ga", 0.8333, 0.1667, 0.3874], ["N", 0.1667, 0.6667, 0.3733], ["N", 0.3333, 1.0, 0.3733], ["N", 0.1667, 0.1667, 0.3733], ["N", 0.3333, 0.5, 0.3733], ["N", 0.5, 0.8333, 0.3733], ["N", 0.5, 0.3333, 0.3733], ["N", 0.6667, 0.6667, 0.3733], ["N", 0.8333, 1.0, 0.3733], ["N", 0.6667, 0.1667, 0.3733], ["N", 0.8333, 0.5, 0.3733], ["N", 0.0, 0.8333, 0.3733], ["N", 1.0, 0.3333, 0.3733], ["H", 0.3333, 1.0, 0.351], ["H", 0.1667, 0.1667, 0.351], ["H", 0.3333, 0.5, 0.351], ["H", 0.5, 0.8333, 0.351], ["H", 0.6667, 0.6667, 0.351], ["H", 0.6667, 0.1667, 0.351], ["H", 0.8333, 0.5, 0.351], ["H", 0.0, 0.8333, 0.351], ["H", 1.0, 0.3333, 0.351], ["Ga", 0.0021, 0.4999, 0.0005], ["Ga", 0.1735, 0.8365, 0.9994], ["Ga", 0.0008, 0.9976, 0.9986], ["Ga", 0.1658, 0.3325, 0.9989], ["Ga", 0.3381, 0.668, 0.9972], ["Ga", 0.3362, 0.1685, 0.0018], ["Ga", 0.5009, 0.4998, 0.9989], ["Ga", 0.6691, 0.8324, 0.9998], ["Ga", 0.505, 0.0026, 0.0023], ["Ga", 0.6664, 0.3343, 0.0018], ["Ga", 0.8361, 0.6728, 0.0016], ["Ga", 0.8353, 0.1666, 0.0031], ["N", 0.1712, 0.6674, 0.0126], ["N", 0.3378, 0.0026, 0.0147], ["N", 0.1656, 0.1663, 0.0139], ["N", 0.3303, 0.4999, 0.0129], ["N", 0.5016, 0.8318, 0.0139], ["N", 0.5003, 0.3354, 0.0148], ["N", 0.668, 0.6674, 0.0147], ["N", 0.8358, 0.9982, 0.0144], ["N", 0.6689, 0.1693, 0.0154], ["N", 0.8368, 0.5041, 0.0144], ["N", 0.0071, 0.8359, 0.0139], ["N", 0.0024, 0.3346, 0.0149], ["Ga", 0.1679, 0.6669, 0.0562], ["Ga", 0.3336, 0.0003, 0.0573], ["Ga", 0.1659, 0.1668, 0.0567], ["Ga", 0.3327, 0.5002, 0.056], ["Ga", 0.4998, 0.8321, 0.0568], ["Ga", 0.4999, 0.3343, 0.0572], ["Ga", 0.6665, 0.6666, 0.057], ["Ga", 0.8338, 0.9989, 0.057], ["Ga", 0.6669, 0.1673, 0.0578], ["Ga", 0.8342, 0.5009, 0.0571], ["Ga", 0.0015, 0.8343, 0.0568], ["Ga", 0.0013, 0.334, 0.0573], ["N", 0.0, 0.5, 0.071], ["N", 0.1667, 0.8333, 0.071], ["N", 0.0, 0.0, 0.071], ["N", 0.1667, 0.3333, 0.071], ["N", 0.3333, 0.6667, 0.071], ["N", 0.3333, 0.1667, 0.071], ["N", 0.5, 0.5, 0.071], ["N", 0.6667, 0.8333, 0.071], ["N", 0.5, 0.0, 0.071], ["N", 0.6667, 0.3333, 0.071], ["N", 0.8333, 0.6667, 0.071], ["N", 0.8333, 0.1667, 0.071], ["Ga", 0.0, 0.5, 0.1139], ["Ga", 0.1667, 0.8333, 0.1139], ["Ga", 0.0, 0.0, 0.1139], ["Ga", 0.1667, 0.3333, 0.1139], ["Ga", 0.3333, 0.6667, 0.1139], ["Ga", 0.3333, 0.1667, 0.1139], ["Ga", 0.5, 0.5, 0.1139], ["Ga", 0.6667, 0.8333, 0.1139], ["Ga", 0.5, 0.0, 0.1139], ["Ga", 0.6667, 0.3333, 0.1139], ["Ga", 0.8333, 0.6667, 0.1139], ["Ga", 0.8333, 0.1667, 0.1139], ["N", 0.1667, 0.6667, 0.1279], ["N", 0.3333, 1.0, 0.1279], ["N", 0.1667, 0.1667, 0.1279], ["N", 0.3333, 0.5, 0.1279], ["N", 0.5, 0.8333, 0.1279], ["N", 0.5, 0.3333, 0.1279], ["N", 0.6667, 0.6667, 0.1279], ["N", 0.8333, 1.0, 0.1279], ["N", 0.6667, 0.1667, 0.1279], ["N", 0.8333, 0.5, 0.1279], ["N", 0.0, 0.8333, 0.1279], ["N", 1.0, 0.3333, 0.1279], ["Ga", 0.1667, 0.6667, 0.1708], ["Ga", 0.3333, 1.0, 0.1708], ["Ga", 0.1667, 0.1667, 0.1708], ["Ga", 0.3333, 0.5, 0.1708], ["Ga", 0.5, 0.8333, 0.1708], ["Ga", 0.5, 0.3333, 0.1708], ["Ga", 0.6667, 0.6667, 0.1708], ["Ga", 0.8333, 1.0, 0.1708], ["Ga", 0.6667, 0.1667, 0.1708], ["Ga", 0.8333, 0.5, 0.1708], ["Ga", 0.0, 0.8333, 0.1708], ["Ga", 1.0, 0.3333, 0.1708], ["N", 0.0, 0.5, 0.1849], ["N", 0.1667, 0.8333, 0.1849], ["N", 0.0, 0.0, 0.1849], ["N", 0.1667, 0.3333, 0.1849], ["N", 0.3333, 0.6667, 0.1849], ["N", 0.3333, 0.1667, 0.1849], ["N", 0.5, 0.5, 0.1849], ["N", 0.6667, 0.8333, 0.1849], ["N", 0.5, 0.0, 0.1849], ["N", 0.6667, 0.3333, 0.1849], ["N", 0.8333, 0.6667, 0.1849], ["N", 0.8333, 0.1667, 0.1849], ["Ga", 0.0, 0.5, 0.2278], ["Ga", 0.1667, 0.8333, 0.2278], ["Ga", 0.0, 0.0, 0.2278], ["Ga", 0.1667, 0.3333, 0.2278], ["Ga", 0.3333, 0.6667, 0.2278], ["Ga", 0.3333, 0.1667, 0.2278], ["Ga", 0.5, 0.5, 0.2278], ["Ga", 0.6667, 0.8333, 0.2278], ["Ga", 0.5, 0.0, 0.2278], ["Ga", 0.6667, 0.3333, 0.2278], ["Ga", 0.8333, 0.6667, 0.2278], ["Ga", 0.8333, 0.1667, 0.2278], ["N", 0.1667, 0.6667, 0.2418], ["N", 0.3333, 1.0, 0.2418], ["N", 0.1667, 0.1667, 0.2418], ["N", 0.3333, 0.5, 0.2418], ["N", 0.5, 0.8333, 0.2418], ["N", 0.5, 0.3333, 0.2418], ["N", 0.6667, 0.6667, 0.2418], ["N", 0.8333, 1.0, 0.2418], ["N", 0.6667, 0.1667, 0.2418], ["N", 0.8333, 0.5, 0.2418], ["N", 0.0, 0.8333, 0.2418], ["N", 1.0, 0.3333, 0.2418], ["H", 0.3333, 1.0, 0.2642], ["H", 0.1667, 0.1667, 0.2642], ["H", 0.3333, 0.5, 0.2642], ["H", 0.5, 0.8333, 0.2642], ["H", 0.6667, 0.6667, 0.2642], ["H", 0.6667, 0.1667, 0.2642], ["H", 0.8333, 0.5, 0.2642], ["H", 0.0, 0.8333, 0.2642], ["H", 1.0, 0.3333, 0.2642], ["O", 0.4286, 0.8998, 0.8441], ["O", 0.8632, 0.9811, 0.858], ["O", 0.452, 0.8478, 0.7039], ["Ti", 0.6379, 0.2627, 0.7196], ["Nb", 0.3577, 0.838, 0.7396], ["Ti", 0.6708, 0.3074, 0.8504], ["N", 0.6718, 0.6837, 0.9109], ["N", 0.6816, 0.1067, 0.709], ["Ti", 0.1574, 0.2409, 0.695], ["O", 0.4987, 0.0063, 0.6543], ["N", 0.6443, 0.3873, 0.8112], ["O", 0.8254, 0.2055, 0.9115], ["Ti", 0.5978, 0.9694, 0.6797], ["Ti", 0.2199, 0.3667, 0.817], ["N", 0.102, 0.0756, 0.7564], ["N", 0.4925, 0.5356, 0.9599], ["N", 0.9919, 0.5305, 0.656], ["Ti", 0.8549, 0.1547, 0.8146], ["O", 0.7821, 0.6902, 0.848], ["N", 0.1288, 0.3004, 0.956], ["O", 0.8541, 0.2187, 0.7743], ["O", 0.1966, 0.1437, 0.9014], ["O", 0.3584, 0.1656, 0.6516], ["N", 0.1951, 0.6611, 0.7505], ["Ti", 0.7532, 0.6116, 0.8881], ["O", 0.6746, 0.8642, 0.6579], ["O", 0.8078, 0.5065, 0.9098], ["Nb", 0.9853, 0.3311, 0.9387], ["Ti", 0.0156, 0.641, 0.7453], ["Ti", 0.5557, 0.5472, 0.7237], ["O", 0.1754, 0.3331, 0.6591], ["O", 0.4543, 0.4519, 0.6529], ["O", 0.9586, 0.899, 0.8074], ["Ti", 0.5207, 0.67, 0.9379], ["N", 0.9772, 0.4767, 0.9585], ["O", 0.3196, 0.1711, 0.9614], ["Ti", 0.0316, 0.4579, 0.8658], ["Ti", 0.4628, 0.5834, 0.7838], ["Ti", 0.8575, 0.2302, 0.6948], ["N", 0.0083, 0.9844, 0.9562], ["O", 0.6175, 0.4466, 0.8651], ["O", 0.4443, 0.1558, 0.8661], ["Ti", 0.511, 0.8907, 0.8099], ["Ti", 0.9288, 0.8722, 0.8481], ["Nb", 0.8299, 0.8353, 0.6737], ["N", 0.0037, 0.6547, 0.7042], ["N", 0.5526, 0.9395, 0.9083], ["N", 0.1791, 0.0805, 0.6955], ["O", 0.942, 0.7878, 0.8948], ["O", 0.2953, 0.9045, 0.9022], ["N", 0.5983, 0.2573, 0.76], ["O", 0.5227, 0.6374, 0.6923], ["O", 0.6586, 0.1334, 0.8669], ["Ti", 0.8435, 0.5203, 0.6822], ["Ti", 0.1406, 0.6581, 0.6776], ["O", 0.988, 0.7868, 0.7578], ["O", 0.7017, 0.983, 0.8142], ["Ti", 0.3726, 0.8698, 0.9396], ["N", 0.2584, 0.922, 0.7231], ["N", 0.8181, 0.6742, 0.6582], ["O", 0.3131, 0.3977, 0.7109], ["O", 0.1573, 0.4608, 0.8382], ["Ti", 0.6187, 0.5278, 0.8279], ["Ti", 0.6912, 0.0121, 0.9381], ["O", 0.9697, 0.9807, 0.6529], ["Ti", 0.9586, 0.1329, 0.7564], ["Ti", 0.1247, 0.0745, 0.7971], ["Ti", 0.8259, 0.8379, 0.9333], ["Ti", 0.2565, 0.5253, 0.7405], ["O", 0.8267, 0.9853, 0.913], ["O", 0.2304, 0.8554, 0.9604], ["O", 0.2503, 0.4504, 0.7789], ["O", 0.2109, 0.5531, 0.6999], ["O", 0.2119, 0.2145, 0.8397], ["Ti", 0.0965, 0.9507, 0.7282], ["Ti", 0.3517, 0.5341, 0.6763], ["O", 0.3657, 0.7071, 0.9543], ["O", 0.3204, 0.1493, 0.7943], ["O", 0.6732, 0.3641, 0.6519], ["O", 0.4834, 0.4363, 0.7587], ["Ti", 0.517, 0.3349, 0.6707], ["N", 0.1333, 0.9364, 0.8548], ["N", 0.8284, 0.3739, 0.7074], ["O", 0.8183, 0.9488, 0.7612], ["O", 0.8294, 0.1667, 0.9627], ["O", 0.3167, 0.6495, 0.6525], ["O", 0.5266, 0.0019, 0.9615], ["O", 0.9176, 0.883, 0.7096], ["O", 0.4539, 0.9288, 0.7747], ["Ti", 0.8028, 0.0956, 0.8797], ["O", 0.7183, 0.6796, 0.7392], ["O", 0.4508, 0.7109, 0.808], ["N", 0.4303, 0.4431, 0.8154], ["O", 0.2001, 0.8453, 0.6581], ["O", 0.669, 0.6679, 0.795], ["Ti", 0.4722, 0.9975, 0.8775], ["O", 0.8449, 0.6815, 0.9602], ["Ti", 0.1169, 0.8098, 0.8839], ["Ti", 0.2612, 0.1239, 0.8654], ["Ti", 0.7607, 0.3307, 0.7821], ["O", 0.0726, 0.4192, 0.9015], ["O", 0.473, 0.1741, 0.6972], ["Ti", 0.4803, 0.3062, 0.7847], ["O", 0.7457, 0.2411, 0.8184], ["O", 0.0948, 0.6493, 0.8698], ["O", 0.8475, 0.4219, 0.8593], ["O", 0.6724, 0.3598, 0.9621], ["O", 0.9245, 0.2325, 0.8541], ["O", 0.8927, 0.5015, 0.7692], ["N", 0.0034, 0.2173, 0.7173], ["Nb", 0.1638, 0.1479, 0.942], ["Ti", 0.8181, 0.7897, 0.7703], ["N", 0.6811, 0.8441, 0.9576], ["Ti", 0.3016, 0.0237, 0.6825], ["Ti", 0.8216, 0.5085, 0.9482], ["N", 0.6249, 0.4394, 0.7037], ["N", 0.437, 0.6487, 0.7461], ["O", 0.8147, 0.1569, 0.657], ["N", 0.0448, 0.1926, 0.7986]]}, "structure_after_r2scan": {"lattice_angstrom": [[9.567, 5.524, 0.0], [-9.567, 5.524, 0.0], [0.0, 0.0, 45.611]], "sites_fractional": [["Ga", 0.9984, 0.5019, 0.6155], ["Ga", 0.1688, 0.8342, 0.6167], ["Ga", 0.9969, 0.9979, 0.6132], ["Ga", 0.1657, 0.3324, 0.6176], ["Ga", 0.3305, 0.6658, 0.6128], ["Ga", 0.3326, 0.166, 0.6122], ["Ga", 0.4959, 0.4969, 0.6135], ["Ga", 0.664, 0.8372, 0.6151], ["Ga", 0.498, 0.0023, 0.6142], ["Ga", 0.6683, 0.3351, 0.6119], ["Ga", 0.831, 0.665, 0.6166], ["Ga", 0.833, 0.1677, 0.616], ["N", 0.1651, 0.6686, 0.6007], ["N", 0.3309, 0.9977, 0.6001], ["N", 0.164, 0.1671, 0.6015], ["N", 0.329, 0.4969, 0.6006], ["N", 0.4986, 0.8345, 0.6009], ["N", 0.4998, 0.3335, 0.5992], ["N", 0.6637, 0.6684, 0.6019], ["N", 0.8306, 0.001, 0.6005], ["N", 0.667, 0.1668, 0.6007], ["N", 0.8339, 0.5033, 0.6], ["N", 0.0007, 0.8312, 0.6017], ["N", 0.0011, 0.3346, 0.6024], ["Ga", 0.1659, 0.6673, 0.5583], ["Ga", 0.3325, 0.9987, 0.5579], ["Ga", 0.1661, 0.1675, 0.5583], ["Ga", 0.3321, 0.4988, 0.5581], ["Ga", 0.5003, 0.8336, 0.5581], ["Ga", 0.5002, 0.3336, 0.5572], ["Ga", 0.6668, 0.6672, 0.5587], ["Ga", 0.8326, 0.0004, 0.5581], ["Ga", 0.6671, 0.1664, 0.558], ["Ga", 0.8342, 0.5014, 0.5579], ["Ga", 0.0005, 0.8323, 0.5587], ["Ga", 0.0006, 0.3337, 0.5591], ["N", 0.0, 0.5, 0.5442], ["N", 0.1667, 0.8333, 0.5442], ["N", 0.0, 0.0, 0.5442], ["N", 0.1667, 0.3333, 0.5442], ["N", 0.3333, 0.6667, 0.5442], ["N", 0.3333, 0.1667, 0.5442], ["N", 0.5, 0.5, 0.5442], ["N", 0.6667, 0.8333, 0.5442], ["N", 0.5, 0.0, 0.5442], ["N", 0.6667, 0.3333, 0.5442], ["N", 0.8333, 0.6667, 0.5442], ["N", 0.8333, 0.1667, 0.5442], ["Ga", 0.0, 0.5, 0.5013], ["Ga", 0.1667, 0.8333, 0.5013], ["Ga", 0.0, 0.0, 0.5013], ["Ga", 0.1667, 0.3333, 0.5013], ["Ga", 0.3333, 0.6667, 0.5013], ["Ga", 0.3333, 0.1667, 0.5013], ["Ga", 0.5, 0.5, 0.5013], ["Ga", 0.6667, 0.8333, 0.5013], ["Ga", 0.5, 0.0, 0.5013], ["Ga", 0.6667, 0.3333, 0.5013], ["Ga", 0.8333, 0.6667, 0.5013], ["Ga", 0.8333, 0.1667, 0.5013], ["N", 0.1667, 0.6667, 0.4872], ["N", 0.3333, 1.0, 0.4872], ["N", 0.1667, 0.1667, 0.4872], ["N", 0.3333, 0.5, 0.4872], ["N", 0.5, 0.8333, 0.4872], ["N", 0.5, 0.3333, 0.4872], ["N", 0.6667, 0.6667, 0.4872], ["N", 0.8333, 1.0, 0.4872], ["N", 0.6667, 0.1667, 0.4872], ["N", 0.8333, 0.5, 0.4872], ["N", 0.0, 0.8333, 0.4872], ["N", 1.0, 0.3333, 0.4872], ["Ga", 0.1667, 0.6667, 0.4443], ["Ga", 0.3333, 1.0, 0.4443], ["Ga", 0.1667, 0.1667, 0.4443], ["Ga", 0.3333, 0.5, 0.4443], ["Ga", 0.5, 0.8333, 0.4443], ["Ga", 0.5, 0.3333, 0.4443], ["Ga", 0.6667, 0.6667, 0.4443], ["Ga", 0.8333, 1.0, 0.4443], ["Ga", 0.6667, 0.1667, 0.4443], ["Ga", 0.8333, 0.5, 0.4443], ["Ga", 0.0, 0.8333, 0.4443], ["Ga", 1.0, 0.3333, 0.4443], ["N", 0.0, 0.5, 0.4303], ["N", 0.1667, 0.8333, 0.4303], ["N", 0.0, 0.0, 0.4303], ["N", 0.1667, 0.3333, 0.4303], ["N", 0.3333, 0.6667, 0.4303], ["N", 0.3333, 0.1667, 0.4303], ["N", 0.5, 0.5, 0.4303], ["N", 0.6667, 0.8333, 0.4303], ["N", 0.5, 0.0, 0.4303], ["N", 0.6667, 0.3333, 0.4303], ["N", 0.8333, 0.6667, 0.4303], ["N", 0.8333, 0.1667, 0.4303], ["Ga", 0.0, 0.5, 0.3874], ["Ga", 0.1667, 0.8333, 0.3874], ["Ga", 0.0, 0.0, 0.3874], ["Ga", 0.1667, 0.3333, 0.3874], ["Ga", 0.3333, 0.6667, 0.3874], ["Ga", 0.3333, 0.1667, 0.3874], ["Ga", 0.5, 0.5, 0.3874], ["Ga", 0.6667, 0.8333, 0.3874], ["Ga", 0.5, 0.0, 0.3874], ["Ga", 0.6667, 0.3333, 0.3874], ["Ga", 0.8333, 0.6667, 0.3874], ["Ga", 0.8333, 0.1667, 0.3874], ["N", 0.1667, 0.6667, 0.3733], ["N", 0.3333, 1.0, 0.3733], ["N", 0.1667, 0.1667, 0.3733], ["N", 0.3333, 0.5, 0.3733], ["N", 0.5, 0.8333, 0.3733], ["N", 0.5, 0.3333, 0.3733], ["N", 0.6667, 0.6667, 0.3733], ["N", 0.8333, 1.0, 0.3733], ["N", 0.6667, 0.1667, 0.3733], ["N", 0.8333, 0.5, 0.3733], ["N", 0.0, 0.8333, 0.3733], ["N", 1.0, 0.3333, 0.3733], ["H", 0.3333, 1.0, 0.351], ["H", 0.1667, 0.1667, 0.351], ["H", 0.3333, 0.5, 0.351], ["H", 0.5, 0.8333, 0.351], ["H", 0.6667, 0.6667, 0.351], ["H", 0.6667, 0.1667, 0.351], ["H", 0.8333, 0.5, 0.351], ["H", 0.0, 0.8333, 0.351], ["H", 1.0, 0.3333, 0.351], ["Ga", 0.0001, 0.498, 0.0002], ["Ga", 0.1735, 0.8354, 0.9995], ["Ga", 0.9999, 0.9956, 0.9988], ["Ga", 0.1646, 0.3314, 0.9991], ["Ga", 0.3377, 0.6673, 0.9974], ["Ga", 0.3355, 0.1676, 0.0018], ["Ga", 0.5006, 0.4995, 0.9992], ["Ga", 0.6691, 0.831, 0.9995], ["Ga", 0.5046, 0.0009, 0.002], ["Ga", 0.6648, 0.3325, 0.0023], ["Ga", 0.8354, 0.6703, 0.0018], ["Ga", 0.8341, 0.1652, 0.0031], ["N", 0.1701, 0.6655, 0.0126], ["N", 0.3379, 0.0019, 0.0146], ["N", 0.1652, 0.1653, 0.014], ["N", 0.33, 0.4992, 0.0131], ["N", 0.5014, 0.8307, 0.0139], ["N", 0.4992, 0.3343, 0.015], ["N", 0.6679, 0.6665, 0.0149], ["N", 0.8353, 0.9972, 0.0144], ["N", 0.668, 0.1675, 0.0155], ["N", 0.8356, 0.5019, 0.0147], ["N", 0.0069, 0.8341, 0.014], ["N", 0.0012, 0.3333, 0.0149], ["Ga", 0.1677, 0.6665, 0.0561], ["Ga", 0.3338, 0.0003, 0.0572], ["Ga", 0.1657, 0.1666, 0.0567], ["Ga", 0.3325, 0.5001, 0.0561], ["Ga", 0.5, 0.832, 0.0567], ["Ga", 0.4996, 0.3341, 0.0573], ["Ga", 0.6665, 0.6666, 0.057], ["Ga", 0.8336, 0.9987, 0.057], ["Ga", 0.6666, 0.1668, 0.0578], ["Ga", 0.8341, 0.5007, 0.0572], ["Ga", 0.0014, 0.834, 0.0568], ["Ga", 0.001, 0.3339, 0.0572], ["N", 0.0, 0.5, 0.071], ["N", 0.1667, 0.8333, 0.071], ["N", 0.0, 0.0, 0.071], ["N", 0.1667, 0.3333, 0.071], ["N", 0.3333, 0.6667, 0.071], ["N", 0.3333, 0.1667, 0.071], ["N", 0.5, 0.5, 0.071], ["N", 0.6667, 0.8333, 0.071], ["N", 0.5, 0.0, 0.071], ["N", 0.6667, 0.3333, 0.071], ["N", 0.8333, 0.6667, 0.071], ["N", 0.8333, 0.1667, 0.071], ["Ga", 0.0, 0.5, 0.1139], ["Ga", 0.1667, 0.8333, 0.1139], ["Ga", 0.0, 0.0, 0.1139], ["Ga", 0.1667, 0.3333, 0.1139], ["Ga", 0.3333, 0.6667, 0.1139], ["Ga", 0.3333, 0.1667, 0.1139], ["Ga", 0.5, 0.5, 0.1139], ["Ga", 0.6667, 0.8333, 0.1139], ["Ga", 0.5, 0.0, 0.1139], ["Ga", 0.6667, 0.3333, 0.1139], ["Ga", 0.8333, 0.6667, 0.1139], ["Ga", 0.8333, 0.1667, 0.1139], ["N", 0.1667, 0.6667, 0.1279], ["N", 0.3333, 1.0, 0.1279], ["N", 0.1667, 0.1667, 0.1279], ["N", 0.3333, 0.5, 0.1279], ["N", 0.5, 0.8333, 0.1279], ["N", 0.5, 0.3333, 0.1279], ["N", 0.6667, 0.6667, 0.1279], ["N", 0.8333, 1.0, 0.1279], ["N", 0.6667, 0.1667, 0.1279], ["N", 0.8333, 0.5, 0.1279], ["N", 0.0, 0.8333, 0.1279], ["N", 1.0, 0.3333, 0.1279], ["Ga", 0.1667, 0.6667, 0.1708], ["Ga", 0.3333, 1.0, 0.1708], ["Ga", 0.1667, 0.1667, 0.1708], ["Ga", 0.3333, 0.5, 0.1708], ["Ga", 0.5, 0.8333, 0.1708], ["Ga", 0.5, 0.3333, 0.1708], ["Ga", 0.6667, 0.6667, 0.1708], ["Ga", 0.8333, 1.0, 0.1708], ["Ga", 0.6667, 0.1667, 0.1708], ["Ga", 0.8333, 0.5, 0.1708], ["Ga", 0.0, 0.8333, 0.1708], ["Ga", 1.0, 0.3333, 0.1708], ["N", 0.0, 0.5, 0.1849], ["N", 0.1667, 0.8333, 0.1849], ["N", 0.0, 0.0, 0.1849], ["N", 0.1667, 0.3333, 0.1849], ["N", 0.3333, 0.6667, 0.1849], ["N", 0.3333, 0.1667, 0.1849], ["N", 0.5, 0.5, 0.1849], ["N", 0.6667, 0.8333, 0.1849], ["N", 0.5, 0.0, 0.1849], ["N", 0.6667, 0.3333, 0.1849], ["N", 0.8333, 0.6667, 0.1849], ["N", 0.8333, 0.1667, 0.1849], ["Ga", 0.0, 0.5, 0.2278], ["Ga", 0.1667, 0.8333, 0.2278], ["Ga", 0.0, 0.0, 0.2278], ["Ga", 0.1667, 0.3333, 0.2278], ["Ga", 0.3333, 0.6667, 0.2278], ["Ga", 0.3333, 0.1667, 0.2278], ["Ga", 0.5, 0.5, 0.2278], ["Ga", 0.6667, 0.8333, 0.2278], ["Ga", 0.5, 0.0, 0.2278], ["Ga", 0.6667, 0.3333, 0.2278], ["Ga", 0.8333, 0.6667, 0.2278], ["Ga", 0.8333, 0.1667, 0.2278], ["N", 0.1667, 0.6667, 0.2418], ["N", 0.3333, 1.0, 0.2418], ["N", 0.1667, 0.1667, 0.2418], ["N", 0.3333, 0.5, 0.2418], ["N", 0.5, 0.8333, 0.2418], ["N", 0.5, 0.3333, 0.2418], ["N", 0.6667, 0.6667, 0.2418], ["N", 0.8333, 1.0, 0.2418], ["N", 0.6667, 0.1667, 0.2418], ["N", 0.8333, 0.5, 0.2418], ["N", 0.0, 0.8333, 0.2418], ["N", 1.0, 0.3333, 0.2418], ["H", 0.3333, 1.0, 0.2642], ["H", 0.1667, 0.1667, 0.2642], ["H", 0.3333, 0.5, 0.2642], ["H", 0.5, 0.8333, 0.2642], ["H", 0.6667, 0.6667, 0.2642], ["H", 0.6667, 0.1667, 0.2642], ["H", 0.8333, 0.5, 0.2642], ["H", 0.0, 0.8333, 0.2642], ["H", 1.0, 0.3333, 0.2642], ["O", 0.4292, 0.9042, 0.8438], ["O", 0.8592, 0.9774, 0.8584], ["O", 0.4359, 0.8378, 0.7037], ["Ti", 0.6318, 0.253, 0.7192], ["Nb", 0.3528, 0.8382, 0.7405], ["Ti", 0.6778, 0.3119, 0.8497], ["N", 0.6703, 0.6757, 0.9109], ["N", 0.6759, 0.0955, 0.7084], ["Ti", 0.1559, 0.2395, 0.6953], ["O", 0.4972, 0.0022, 0.6545], ["N", 0.6463, 0.3911, 0.81], ["O", 0.827, 0.196, 0.9114], ["Ti", 0.5842, 0.9532, 0.6806], ["Ti", 0.2219, 0.3655, 0.817], ["N", 0.0986, 0.0786, 0.7554], ["N", 0.4925, 0.5278, 0.9598], ["N", 0.9927, 0.5277, 0.6562], ["Ti", 0.8541, 0.1545, 0.8147], ["O", 0.7893, 0.687, 0.8491], ["N", 0.1265, 0.2987, 0.9568], ["O", 0.8521, 0.2201, 0.7739], ["O", 0.1851, 0.1438, 0.9018], ["O", 0.3559, 0.1633, 0.6516], ["N", 0.1928, 0.6631, 0.7524], ["Ti", 0.7531, 0.603, 0.8886], ["O", 0.6713, 0.8615, 0.6574], ["O", 0.7916, 0.4824, 0.9097], ["Nb", 0.9823, 0.3262, 0.9388], ["Ti", 0.015, 0.6452, 0.7459], ["Ti", 0.5494, 0.539, 0.7232], ["O", 0.1767, 0.3332, 0.6592], ["O", 0.4557, 0.452, 0.6531], ["O", 0.9586, 0.9021, 0.8061], ["Ti", 0.5218, 0.6634, 0.9382], ["N", 0.9713, 0.4711, 0.9584], ["O", 0.3177, 0.1691, 0.9615], ["Ti", 0.0308, 0.4508, 0.8658], ["Ti", 0.463, 0.5858, 0.7842], ["Ti", 0.8525, 0.2241, 0.6938], ["N", 0.0056, 0.9825, 0.9567], ["O", 0.616, 0.4426, 0.8646], ["O", 0.4234, 0.1435, 0.8678], ["Ti", 0.5112, 0.8933, 0.8099], ["Ti", 0.9257, 0.8714, 0.8456], ["Nb", 0.8251, 0.8305, 0.6738], ["N", 0.0015, 0.6461, 0.7043], ["N", 0.5592, 0.9446, 0.9072], ["N", 0.1747, 0.0774, 0.6948], ["O", 0.9393, 0.7678, 0.9023], ["O", 0.293, 0.8927, 0.9028], ["N", 0.5972, 0.2544, 0.7597], ["O", 0.5204, 0.637, 0.6926], ["O", 0.6536, 0.1414, 0.8678], ["Ti", 0.8455, 0.5172, 0.6815], ["Ti", 0.1418, 0.6558, 0.678], ["O", 0.9829, 0.7881, 0.7575], ["O", 0.7019, 0.9818, 0.8151], ["Ti", 0.3728, 0.865, 0.9397], ["N", 0.2495, 0.9176, 0.7237], ["N", 0.816, 0.6706, 0.6583], ["O", 0.314, 0.3956, 0.711], ["O", 0.1607, 0.4572, 0.8395], ["Ti", 0.6187, 0.527, 0.8278], ["Ti", 0.6936, 0.0075, 0.9379], ["O", 0.9643, 0.9747, 0.6528], ["Ti", 0.9522, 0.1323, 0.7558], ["Ti", 0.1235, 0.0782, 0.7959], ["Ti", 0.829, 0.8308, 0.9327], ["Ti", 0.2522, 0.5268, 0.742], ["O", 0.8238, 0.9754, 0.913], ["O", 0.2328, 0.8517, 0.9608], ["O", 0.249, 0.4502, 0.7796], ["O", 0.2101, 0.5505, 0.7004], ["O", 0.2032, 0.2018, 0.838], ["Ti", 0.0899, 0.9519, 0.7279], ["Ti", 0.3486, 0.5313, 0.6769], ["O", 0.3681, 0.7031, 0.9545], ["O", 0.3193, 0.1524, 0.7931], ["O", 0.672, 0.361, 0.6519], ["O", 0.481, 0.4382, 0.7594], ["Ti", 0.5148, 0.3319, 0.6704], ["N", 0.117, 0.924, 0.8577], ["N", 0.8185, 0.365, 0.7062], ["O", 0.8102, 0.9482, 0.7606], ["O", 0.8269, 0.1624, 0.9628], ["O", 0.3146, 0.6471, 0.6528], ["O", 0.5275, 0.9953, 0.9614], ["O", 0.9105, 0.8779, 0.7098], ["O", 0.4525, 0.9323, 0.7751], ["Ti", 0.7904, 0.0833, 0.8797], ["O", 0.7096, 0.6755, 0.7392], ["O", 0.4514, 0.7138, 0.8081], ["N", 0.4285, 0.4457, 0.8167], ["O", 0.1982, 0.8422, 0.6582], ["O", 0.6682, 0.6688, 0.7955], ["Ti", 0.4676, 0.9995, 0.8774], ["O", 0.8414, 0.673, 0.9609], ["Ti", 0.1097, 0.7987, 0.8866], ["Ti", 0.2458, 0.115, 0.866], ["Ti", 0.7597, 0.33, 0.7818], ["O", 0.0685, 0.4122, 0.9017], ["O", 0.4674, 0.1679, 0.6972], ["Ti", 0.4819, 0.3057, 0.7837], ["O", 0.7374, 0.2353, 0.8177], ["O", 0.0918, 0.6423, 0.8717], ["O", 0.8533, 0.4287, 0.8571], ["O", 0.6666, 0.3505, 0.9626], ["O", 0.915, 0.2275, 0.8539], ["O", 0.8918, 0.5012, 0.7682], ["N", 0.0005, 0.2171, 0.7169], ["Nb", 0.1615, 0.1466, 0.9425], ["Ti", 0.8121, 0.7892, 0.769], ["N", 0.6797, 0.8356, 0.9574], ["Ti", 0.2974, 0.0201, 0.6825], ["Ti", 0.8127, 0.4992, 0.9479], ["N", 0.6173, 0.4338, 0.7036], ["N", 0.4311, 0.6495, 0.7469], ["O", 0.8294, 0.1658, 0.6559], ["N", 0.041, 0.1926, 0.7982]]}, "definitions": "The barrier for holes is the channel's valence edge less the insulator's, and that for electrons is the insulator's conduction edge less the channel's. By our own rule, the glass's valence edge passes over one filled level for every 20 anions, which in oxides usually puts it 0.2 to 0.7 eV under the highest, and with nitrogen can put it further. Its conduction edge passes over up to as many empty levels that are spread over fewer than ten atoms.", "run_times": ["r²SCAN and HSE06 on the channel's crystal (4 atoms): 11 s on 16 vCPUs (Intel Xeon).", "melt, quench and vibrations of the glass with PET-MAD, 6 runs (106 atoms): 1,038 to 2,767 s each on 4 vCPUs (AMD EPYC, Intel Xeon).", "r²SCAN relaxation of the glass in the DFT code, 6 runs (106 atoms): 136 to 566 s each on 16 vCPUs (AMD EPYC, Intel Xeon).", "levels of the glass in the DFT code, once with HSE06 and twice with dielectric-dependent PBE0, 6 runs (106 atoms): 276 to 607 s each on 16 vCPUs (AMD EPYC, Intel Xeon).", "melt and quench of the insulator on the channel with PET-MAD, 10 runs (287 atoms): 681 to 1,826 s each on 16 vCPUs (AMD EPYC, Intel Xeon).", "r²SCAN relaxation of the stack in the DFT code, 10 runs (377 atoms): 422 to 1,109 s each on 16 vCPUs (AMD EPYC, Intel Xeon)."]}